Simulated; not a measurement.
{"formula": "RhIr", "space_group": "R-3m", "property": "optical response and colour of a metal", "method": {"name": "r²SCAN", "program": "dft", "known_error": "In our tests on 21 metals, its reflectance near 633 nm missed the measured one by 4 percentage points in the median, but by 19 to 28 in copper, TiN and AuAl₂, and in an earlier test by 38 in VN."}, "notes": ["The spectrum is that of independent particles, without local fields or spin–orbit coupling. The free electrons' damping isn't calculated, but taken as 0.1 eV. The transitions between bands are smeared by 0.1 eV, and their lifetimes, which would smooth peaks and dips, are left out.", "A reflectance is a flat surface's at normal incidence, and the colour is that of its mirror reflection in daylight. They and ε are means over polarisations. The film is free-standing and has that mean ε, and the sunlight is AM1.5G. The sphere is far smaller than the wavelength, and a value for a range is a mean over photon energy.", "The lowest plasmon is taken as the first energy at which ε₁ rises through zero with an ε₂ under 2, or under 5 if that zero is sharp."], "values": {"unscreened_plasma_energy_of_free_electrons_eV": 9.9, "least_unscreened_plasma_energy_over_polarisations_eV": 9.72, "polarisation_of_plasmon_and_onset": "none, as they are those of the mean ε", "lowest_plasmon_eV": null, "interband_onset_eV": null, "reflectance_percent": {"450 nm": 76, "550 nm": 79, "633 nm": 78, "650 nm": 78}, "permittivity_at_633_nm": {"ε1": -29, "ε2": 39}, "interband_ε2": {"0.5 eV": 122, "0.75 eV": 79, "1 eV": 52, "1.25 eV": 42, "1.5 eV": 41, "2 eV": 37, "3 eV": 16, "5 eV": 4.2}, "plasmonic_quality_−ε1/ε2_at_633_nm": 0.76, "colour_CIELAB": {"L*": 91, "a*": -2, "b*": 2, "C*": 2}, "sunlight_absorbed_by_an_opaque_piece_percent": 18, "daylight_through_a_10_nm_film_percent": 9, "width_of_hyperbolic_range_eV": 0.0, "absorption_of_a_small_sphere_in_water_um2_per_um3": {"400 to 700 nm": 6.6, "700 to 1350 nm": 1.7}, "mean_interband_ε2_from_800_to_2500_nm": 62}, "structure": {"cell": {"a": 2.702, "c": 13.234}, "sites": [["Rh", "3a", 0, 0, 0], ["Ir", "3b", 0, 0, 0.5]], "relaxed_in": "r²SCAN", "starting_structure": "a calculated one from the Materials Project"}, "ground_state": {"method": "r²SCAN", "program": "dft", "energy_above_hull_meV_per_atom": 2, "magnetic_order": "none"}, "notes_on_the_results": {"notes": ["The free electrons' plasma energy is 9.90 eV (10.0 across c and 9.7 along c). The mean ε₁ first rises through zero at 8.78 eV, but with an ε₂ of 2.4 that is too damped to count as a plasmon. With such a loss a zero counts only if its width is under a fifth of its energy, and this one's width is 5.19 eV. The mean ε has no plasmon up to 24 eV.", "The mean ε₂ of the transitions between bands is already over 1 at 0.3 eV, the lowest energy that is looked at, so no onset is given.", "The absorption of a small sphere of it in water has no strong, clear peak between 0.5 and 5 eV, but rises to 60 μm² per μm³ by 5 eV. The sphere's plasmon needs ε₁ near −3.5 and a small ε₂."]}, "run_times": {"this_property": ["r²SCAN single point with independent-particle optics (2 atoms, 2,048 k-points, 20 empty bands): 7.7 min on 4 vCPUs (AMD EPYC)."]}}